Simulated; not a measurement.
{"formula": "Rb2PdTe2", "space_group": "Immm", "property": "effective masses", "method": {"name": "r²SCAN+rVV10 without spin–orbit coupling or phonons, as the bare bands' conductivity masses, averaged over each edge's carriers at 300 K", "program": "The DFT code and BoltzTraP2 26.3.1", "known_error": "In our tests against HSE06 with spin–orbit coupling, r²SCAN's mean masses were 8% off for the electrons of 12 semiconductors and 13% off for the holes of nine, which were mostly too light."}, "notes": ["A carrier's mass is the harmonic mean over directions.", "The distance to the next band is the least at one k-point, among the states within 0.1 eV of the edge.", "Spin–orbit coupling on its heavy atoms can change the masses markedly.", "Coordinates of k are in the reciprocal axes of the conventional cell.", "The remaining notes are on the crystal's structure and ground state.", "Without spin–orbit coupling, a narrow gap in r²SCAN+rVV10 of a compound of Sb, Te, Hg or Tl can be too wide as well as too narrow.", "With spin–orbit coupling a gap in r²SCAN+rVV10 is usually too narrow, so it needn't be nearer the real one than the gap without."], "values": {"electron_mass_mₑ": 0.51, "electron_masses_by_direction_mₑ": {"along a": 0.31, "along b": 0.39, "along c": 7.4}, "electron_density_of_states_mass_mₑ": 1.9, "effective_density_of_conduction_states_at_300_K_per_cm3": 6.8e+19, "conduction_bottom_at": "near k = (0.27, 0.51, 0)", "distance_to_the_next_conduction_band_eV": 2.42, "hole_mass_mₑ": 0.62, "hole_masses_by_direction_mₑ": {"along b": 0.24, "along a": 1.6, "along c": 8.2}, "hole_density_of_states_mass_mₑ": 1.8, "effective_density_of_valence_states_at_300_K_per_cm3": 6e+19, "valence_top_at": "Γ", "distance_to_the_next_valence_band_eV": 0.17}, "structure": {"cell": {"a": 4.028, "b": 8.082, "c": 10.614}, "sites": [["Rb", "4i", 0, 0, 0.3013], ["Pd", "2b", 0, 0.5, 0.5], ["Te", "4g", 0, 0.2155, 0]], "relaxed_in": "r²SCAN+rVV10", "starting_structure": "a calculated one from the Materials Project"}, "ground_state": {"method": "r²SCAN+rVV10", "program": "dft", "energy_above_hull_meV_per_atom": 0, "magnetic_order": "none"}, "run_times": {"this_property": ["r²SCAN+rVV10 single point with band energies, 2 runs (5 atoms, 135 k-points): 8 s (bands at 1 k-point) and 10 s (bands at 60 k-points) on 4 vCPUs (AMD EPYC).", "r²SCAN+rVV10 single point with band energies, 5 runs (5 atoms, 135 k-points): from 7 s to 11 s (both of those: bands at 320 k-points) on 16 vCPUs (AMD EPYC), summing to 45 s.", "BoltzTraP2, band interpolation and Boltzmann transport (5 atoms, 3 bands, 830 irreducible k-points): 39 s on 4 vCPUs (AMD EPYC).", "Together these used 16 vCPU-minutes."]}}